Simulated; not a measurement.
{"formula": "Sr2SnS3F2", "space_group": "Pnma", "property": "an insulator's optical gap, which is its quasiparticle gap less the exciton's binding", "method": {"name": "G₀W₀ with the Bethe–Salpeter equation, starting from the crystal as relaxed in r²SCAN", "program": "dft", "as_run": ["Optical gap by G₀W₀ and the Bethe–Salpeter equation, in the DFT code, from r²SCAN's states on its structure from r²SCAN. Spin–orbit coupling, phonons and the ions' screening are left out."], "by_quantity": ["optical gap: G₀W₀ and the Bethe–Salpeter equation, for the lowest exciton, which may be dark or indirect"], "in_general": "The lowest singlet exciton's binding energy is taken off G₀W₀'s gap from r²SCAN, which copper can make 1 eV too low. Spin–orbit coupling, phonons and the ions' screening are left out. The result missed 45 measured optical gaps above 3 eV by 0.4 eV on average, against HSE06's 0.8. It was 0.3 eV too high in d⁰ and f⁰ oxides under 5 eV, probably partly because our basis is incomplete, and averaged 0.3 too low above 5 eV. The DFT code calculates the quasiparticle levels and solves the equation. Our own scripts extrapolate both in k-points and basis, subtract the binding from the gap, and use the Wannier–Mott formula for an exciton that is too wide.", "caveats": ["No parameter was fitted to measurement, but r²SCAN is G₀W₀'s usual start here because it came nearest to measured gaps in tests, which may have included this crystal."]}, "notes": ["Optical gap by G₀W₀ and the Bethe–Salpeter equation, in the DFT code, from r²SCAN's states on its structure from r²SCAN. Spin–orbit coupling, phonons and the ions' screening are left out."], "structure": {"cell": {"a": 5.967, "b": 18.898, "c": 5.975}, "sites": [["Sr", "8d", 0.2469, 0.073, -0.0024], ["Sn", "4c", 0.343, 0.25, 0.5727], ["S", "4c", 0.2511, 0.25, -0.0238], ["S", "8d", 0.2571, 0.6326, -0.0137], ["F", "8d", 0.0008, 0.4997, 0.2525]], "relaxed_in": "r²SCAN", "starting_structure": "a measured one from the Crystallography Open Database"}, "values": {"optical_gap_by_G₀W₀_and_the_Bethe–Salpeter_equation_in_eV": 3.42, "energy_of_the_lowest_direct_exciton_by_G₀W₀_and_the_Bethe–Salpeter_equation_in_eV": 3.42, "excess_of_the_least_direct_gap_over_the_band_gap_by_G₀W₀_before_the_exciton_in_eV": 0, "binding_energy_of_the_exciton_that_the_optical_gap_counts_in_eV": 0.52, "band_gap_by_G₀W₀_before_the_exciton_in_eV": 3.94, "is_found_to_have_a_dark_or_weak_lowest_exciton_with_no_bright_line_within_0.4_eV_(counted_as_no_if_its_brightness_isn't_calculated)": false}, "notes_on_the_results": {"notes": ["Band gap by G₀W₀: 3.94 eV, direct, at Γ.", "On r²SCAN's bands, all moved by one shift, the equation binds the lowest singlet exciton by 0.55 eV below the least direct gap, with an electronic permittivity of 3.81 in the random-phase approximation, after numerical corrections to the 0.62 and 0.55 eV that meshes of 12 and 30 k-points give. On G₀W₀'s own levels, by a run on a coarse mesh, that becomes 0.52 eV.", "The lowest singlet is bright.", "Optical gap: 3.42 eV, with a numerical error of about 0.06 eV.", "Spin–orbit coupling changes r²SCAN's gap by under 0.02 eV, which isn't included."], "on_the_method": {"uncertainty_of_the_calculation": {"optical gap": "0.06 eV"}}}, "run_times": {"this_calculation": ["G₀W₀@r²SCAN quasiparticle energies with their ground state, 3 runs (32 atoms): from 28 s (4 k-points, 1,662 bands, 100 eV screening cutoff) to 39 s (9 k-points, 1,662 bands, 100 eV screening cutoff) on 16 vCPUs (AMD EPYC), summing to 99 s.", "G₀W₀@r²SCAN quasiparticle energies with their ground state (32 atoms, 2 k-points, 1,662 bands, 100 eV screening cutoff): 51 s on 4 vCPUs (AMD EPYC).", "G₀W₀@r²SCAN quasiparticle energies with their ground state, 2 runs (32 atoms, 2 k-points): 42 s (3,391 bands, 165 eV screening cutoff) and 3.8 min (6,562 bands, 260 eV screening cutoff) on 60 vCPUs (AMD EPYC).", "r²SCAN single point with band energies (32 atoms, 16 k-points, bands at 4 k-points): 23 s on 4 vCPUs (AMD EPYC).", "r²SCAN single point with band energies, 2 runs (32 atoms, 80 k-points): 12 s (bands at 8 k-points) and 25 s (bands at 53 k-points) on 16 vCPUs (AMD EPYC).", "r²SCAN DFPT permittivity and Born charges with their ground state (32 atoms, 32 k-points, 128-point k-mesh for the field's response in a reduced basis): 13 min on 16 vCPUs (Intel Xeon).", "BSE@r²SCAN singlet and triplet excitons with their ground state and RPA screening, 3 runs (32 atoms, 22 valence and 8 conduction bands, 541 empty bands in the screening, 50 eV screening cutoff): from 98 s to 9.1 min (both of those: 12 k-points) on 16 vCPUs, summing to 16 min.", "BSE@r²SCAN singlet and triplet excitons with their ground state and RPA screening (32 atoms, 12 k-points, 60 valence and 43 conduction bands, 1,766 empty bands in the screening, 110 eV screening cutoff): 5.9 min on 32 vCPUs (AMD EPYC).", "BSE@G₀W₀@r²SCAN singlet exciton with its quasiparticle energies and ground state (32 atoms, 12 k-points, 22 valence and 8 conduction bands, 1,530 empty bands in the screening, 100 eV screening cutoff): 43 min on 16 vCPUs (Intel Xeon).", "r²SCAN+SOC single point with band energies (32 atoms, 16 k-points, with a search for the band edges over many further k-points): 39 s on 16 vCPUs (AMD EPYC).", "Together these used 28 vCPU-hours."]}}